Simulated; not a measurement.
{"formula": "Nb2CrRu", "space_group": "Fm-3m", "property": "Mössbauer parameters", "of": {"nucleus": "99Ru"}, "method": {"name": "r²SCAN", "program": "dft", "known_error": "In our tests its isomer shifts missed 11 measured ones by 0.06 mm/s on average, of a range of 1.9."}, "notes": ["The parameters are for atoms at rest. Velocities are for the γ ray of 89.4 keV.", "The isomer shift is against Ru metal, from the density at the nucleus by a straight line that is fitted to the measured shifts of 11 sites. Four of those are complex ions, which we calculated in salts of our own choice.", "The remaining notes are on the crystal's structure and ground state.", "r²SCAN puts the magnetic metals Cr, Fe and Co too low in energy beside many of their compounds, so one that has been made can seem unstable, most of all where that element is among its competing phases."], "values": {"sites": {"Ru": {"isomer_shift_mm_per_s": 0.2, "quadrupole_coupling_mm_per_s": 0}}}, "structure": {"cell": {"a": 6.249}, "sites": [["Nb", "8c", 0.25, 0.25, 0.25], ["Cr", "4a", 0, 0, 0], ["Ru", "4b", 0.5, 0.5, 0.5]], "relaxed_in": "r²SCAN", "starting_structure": "a calculated one from the Alexandria database"}, "ground_state": {"method": "r²SCAN", "program": "dft", "energy_above_hull_meV_per_atom": 71, "magnetic_order": "none"}, "notes_on_the_results": {"notes": ["By Löwdin's projections, Ru's d orbitals hold 7.25 electrons. These counts move charge from anions to cations, so they compare only between sites with like neighbours, and to about 0.03 electron."]}, "run_times": {"this_property": ["r²SCAN single point with electric field gradients, 2 runs (4 atoms): 12 s (19×19×19 k-mesh) and 19 s (25×25×25 k-mesh) on 4 vCPUs (AMD EPYC).", "r²SCAN single point (4 atoms, 15×15×15 k-mesh): 10 s on 4 vCPUs (AMD EPYC).", "Together these used 2.7 vCPU-minutes."]}}